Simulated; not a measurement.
{"formula": "Ca2MnPt4Si3", "space_group": "P-4m2", "property": "magnetic ground state among collinear orders", "method": {"name": "r²SCAN", "program": "dft", "known_error": "On metals of V to Ni other than oxides and halides in our tests, it told rightly whether a magnet has a net moment or is an antiferromagnet in 82 of 96, made strong magnets' net moments 14% too large on average, and gave moments to 13 of 22 that have no magnetic order. Its competing phases and elements may have used any of our builds. Put on one zero, their energies agreed within 0.13 meV per atom in nine of ten, but about one magnetic run in fifty ended in another state."}, "notes": ["The moments are spins alone, and a site's is that within a sphere whose radius is about 0.4 of its atom's shortest bond.", "The values with spin–orbit coupling rest on a further run, with no atom moved and the spins started along c. All the others leave it out.", "Plain r²SCAN's moments in the antiferromagnetic metals that we tested were about right where the measured ones are large, but 1 to 2 μB too high where those are about 2 μB or less. Plain r²SCAN also gives moments, small or large, to many metals that have no magnetic order."], "caution": "Some of these results are doubtful; see the notes after them.", "structure": {"cell": {"a": 4.209, "c": 10.006}, "sites": [["Ca", "2g", 0, 0.5, 0.2509], ["Mn", "1a", 0, 0, 0], ["Pt", "1c", 0.5, 0.5, 0.5], ["Pt", "1d", 0, 0, 0.5], ["Pt", "2g", 0, 0.5, 0.8633], ["Si", "1b", 0.5, 0.5, 0], ["Si", "2g", 0, 0.5, 0.628]], "relaxed_in": "r²SCAN", "starting_structure": "a calculated one from the Alexandria database"}, "values": {"magnetic_order": "antiferromagnetic", "kind_of_order_is_decided_in_this_method": true, "net_moment_μB_per_formula_unit": 0.0, "site_moments_μB": {"Mn": [3.81, -3.81]}, "with_spin_orbit": {"sizes_of_spin_moments_μB": {"Mn": 3.79}}, "without_it_on_the_same_k_points": {"sizes_of_spin_moments_μB": {"Mn": 3.81}}, "list_of_orders": [{"order": "the ground state's order (spins opposed in all of the Mn–Mn pairs at 4.15 Å and all at 10.31 Å)", "energy_meV_per_magnetic_atom": -117}, {"order": "spins opposed in all of the Mn–Mn pairs at 4.15 Å and half at 10.31 Å", "energy_meV_per_magnetic_atom": -95}, {"order": "spins opposed in all of the Mn–Mn pairs at 4.15 Å and none at 10.31 Å", "energy_meV_per_magnetic_atom": -79}, {"order": "spins opposed in half of the Mn–Mn pairs at 4.15 Å and all at 10.31 Å", "energy_meV_per_magnetic_atom": -24}, {"order": "parallel spins", "energy_meV_per_magnetic_atom": 0}]}, "ground_state": {"method": "r²SCAN", "program": "dft", "energy_above_hull_meV_per_atom": 1}, "notes_on_the_results": {"notes": ["By their coarse meshes of k-points, the list's energies can be several meV off.", "Spins are opposed in all of the Mn–Mn pairs at 4.21 Å and in none at 5.95 Å. The spins form alternating (111) layers, 2.9 Å apart.", "This is the lowest state found from seven collinear starts. The list's distances and energies, per Mn, are from rougher runs with fewer k-points, on the structure relaxed from parallel spins. With the two compared states relaxed and with the full k-points, this state lies 152 meV per Mn below parallel spins. The list leaves out further states, from −14.4 up."]}}